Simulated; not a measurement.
{"material": "Sc₅Sn₃ on Si(001)", "family": "metallic compounds on silicon and germanium", "design": {"semiconductor": "Si", "face": "(001)", "contact": "Sc5Sn3"}, "name": "Sc₅Sn₃ on Si(001)", "semiconductor": "Si", "semiconductor_face": "(001)", "contact": "Sc5Sn3", "contact_structure": "relaxed from COD 8104090", "contact_space_group": "P6_3/mcm", "spin": "none, so any magnetic order is left out", "terminating_element": null, "segregated_element": null, "method": "Periodic cells of alternating semiconductor and contact, each with two interfaces and its own orientation of the contact, which takes the strain. The learned potential PET-MAD chose each cell's endings and arrangement. Our DFT code then relaxed all but the semiconductor's middle in r²SCAN (PAW, 480 eV). A barrier joins r²SCAN's Fermi level to the bulk's HSE06 band edges through the electrostatic potential in that middle, with spin–orbit coupling in the valence edge. It and the interface energy are means of the cell's two interfaces. The interface energy is against the bulk semiconductor and the strained contact, whose strain energy is the learned potential's, at the chemical potentials given, which are in the middle of any range that is left free, and against the pure element for any added atoms. That with no reservoir has each cell at the potentials that favour it least, of those that the two crystals allow. A relaxation has settled once its forces are under 0.12 eV/Å and the next step promises under 0.03 eV, or once they are under 0.35 eV/Å and two steps have gained under 0.03 eV.", "check_against_measurements": {"summary": "This method failed its comparison with measurements on such contacts. Against published barriers of 12 compound contacts on Si and Ge, half of them sputtered nitrides and most with one reading, it was 0.30 eV off (root mean square). The difference between two contacts was 0.36 eV off, which is worse than the 0.26 eV of predicting none, and had the right sign in only 7 of 18 pairs that differ by 0.2 eV or more. Three of the nitrides, including the worst miss, had an amorphous layer at the interface, which the calculation lacks, but it fails without them too. SiGe and interface energies are unchecked. So these values are this method's, and aren't known to be a real contact's.", "properties": {}}, "notes": ["every interface is clean and at 0 K; the search lets the outer 3 to 4 Å of each crystal mix, which for a reactive metal can take up most or all of the contact, as that may be only 11 Å thick", "the search is short and can miss the lowest arrangement, and the barriers have no image lowering or band bending", "the k-mesh is shifted to leave out the zone's centre, so states at a band's very edge aren't sampled; a negative barrier means that the Fermi level lies in the band, and its size is rough", "VASP supplied the band edges' small steps from the k-mesh to the true extrema, and the spin–orbit shift"], "caution": "Some of these results are doubtful; see the notes after them.", "electron_barrier_eV": 0.09, "hole_barrier_eV": 1.03, "hse06_band_gap_eV": 1.12, "interface_energy_J_per_m2": 0.37, "interface_energy_with_no_reservoir_J_per_m2": 0.76, "values_are": "means over the cells", "cells_without_a_result": 0, "barrier_standard_error_eV": 0.14, "barrier_standard_error_is": "from the 0.14 eV by which such a contact's cells usually scatter", "chemical_potentials_against_the_elements_eV": {"Si": 0.0, "Sc": -0.66, "Sn": -1.1}, "cells": [{"contact_face": "(11-21)", "contact_strains_percent": [5.5, 3.8], "area_angstrom2": 118.4, "formula": "Sc47Si134Sn23", "electron_barrier_eV": 0.09, "hole_barrier_eV": 1.03, "interface_energy_J_per_m2": 0.37, "rough_electron_barriers_at_the_semiconductors_upper_and_lower_faces_from_the_field_in_its_middle_eV": [0.0, 0.18], "k_mesh": [4, 4, 1], "largest_force_eV_per_angstrom": 0.057, "relaxation_settled": true, "thickest_mixed_layer_angstrom": 2.7, "contact_atoms": 70, "contact_atoms_over_3.6_angstrom_from_the_semiconductors": 35, "structure_from_the_learned_potential": {"lattice_angstrom": [[7.693, 7.693, 0.0], [-7.693, 7.693, 0.0], [-0.155, -0.88, 36.652]], "species": ["Sc", "Sn", "Sn", "Sn", "Sn", "Si", "Sc", "Sn", "Sc", "Sc", "Sc", "Sc", "Sc", "Sc", "Sc", "Si", "Si", "Si", "Si", "Si", "Sc", "Sc", "Si", "Si", "Si", "Si", "Si", "Si", "Si", "Si", "Si", "Si", "Si", "Si", "Si", "Si", "Si", "Si", "Si", "Si", "Si", "Si", "Si", "Si", "Si", "Si", "Si", "Si", "Si", "Si", "Si", "Si", "Si", "Si", "Si", "Si", "Si", "Si", "Si", "Si", "Si", "Si", "Si", "Si", "Si", "Si", "Si", "Si", "Si", "Si", "Si", "Si", "Si", "Si", "Si", "Si", "Si", "Si", "Si", "Si", "Si", "Si", "Si", "Si", "Si", "Si", "Si", "Si", "Si", "Si", "Si", "Si", "Si", "Si", "Si", "Si", "Si", "Si", "Si", "Si", "Si", "Si", "Si", "Si", "Si", "Si", "Si", "Si", "Si", "Si", "Si", "Si", "Si", "Si", "Si", "Si", "Si", "Si", "Si", "Si", "Si", "Si", "Si", "Si", "Si", "Si", "Si", "Si", "Si", "Si", "Si", "Si", "Si", "Si", "Si", "Si", "Si", "Si", "Si", "Si", "Si", "Si", "Si", "Si", "Si", "Si", "Si", "Si", "Si", "Si", "Sc", "Sc", "Sc", "Sc", "Sc", "Sc", "Sc", "Sc", "Sn", "Sn", "Sn", "Sc", "Sn", "Sn", "Sn", "Sc", "Sc", "Sc", "Sc", "Sc", "Sc", "Sc", "Sc", "Sn", "Sn", "Sn", "Sc", "Sc", "Sn", "Sn", "Sn", "Sc", "Sc", "Sc", "Sc", "Sc", "Sc", "Sc", "Sc", "Sn", "Sn", "Sn", "Sc", "Sc", "Sn", "Sn", "Sn", "Sc", "Sc", "Sc", "Sc", "Sc", "Sc", "Sc"], "cartesian_positions_angstrom": [[-3.571, 7.666, -14.481], [-6.575, 7.957, -14.47], [-0.564, 7.896, -14.16], [-3.653, 4.426, -14.062], [3.975, 8.435, -13.7], [0.955, 4.768, -13.486], [1.452, 10.314, -13.508], [-0.802, 12.517, -13.499], [3.822, 5.113, -13.299], [-0.979, 2.529, -13.233], [-5.42, 9.501, -12.34], [-5.616, 5.773, -12.23], [-1.538, 5.727, -12.15], [-1.767, 9.774, -12.14], [1.723, 7.374, -11.932], [-7.488, 7.716, -11.826], [-3.551, 7.618, -11.669], [-3.43, 3.784, -11.479], [0.318, 11.495, -11.332], [-3.805, 11.299, -11.197], [5.38, 7.625, -11.17], [1.239, 4.281, -10.824], [-0.03, 1.892, -10.406], [3.715, 9.536, -10.312], [3.682, 5.734, -10.322], [0.145, 9.123, -10.255], [-0.024, 13.522, -10.227], [-3.772, 5.772, -10.16], [-0.015, 6.55, -10.0], [-3.771, 9.305, -9.993], [5.728, 9.571, -8.949], [1.859, 1.865, -8.88], [5.684, 5.775, -8.906], [-5.791, 5.834, -8.85], [-1.766, 9.488, -8.828], [1.929, 9.655, -8.814], [-1.878, 5.811, -8.791], [1.904, 5.906, -8.735], [-1.896, 11.507, -7.57], [-1.898, 3.804, -7.551], [1.904, 3.845, -7.531], [5.757, 7.689, -7.512], [1.91, 11.588, -7.496], [-5.799, 7.707, -7.445], [-1.922, 7.671, -7.375], [1.97, 7.79, -7.382], [-0.029, -0.009, -6.12], [-0.004, 3.832, -6.14], [3.86, 11.54, -6.158], [-3.873, 7.703, -6.09], [-3.832, 11.533, -6.178], [3.889, 7.7, -6.085], [0.019, 7.69, -6.079], [-0.007, 11.553, -6.137], [0.0, 1.923, -4.76], [0.0, 5.77, -4.76], [-3.846, 5.77, -4.76], [-3.846, 9.616, -4.76], [3.846, 5.77, -4.76], [3.846, 9.616, -4.76], [0.0, 9.616, -4.76], [0.0, 13.462, -4.76], [-5.77, 5.77, -3.4], [1.923, 1.923, -3.4], [-1.923, 1.923, -3.4], [-1.923, 5.77, -3.4], [-1.923, 9.616, -3.4], [5.77, 5.77, -3.4], [1.923, 5.77, -3.4], [1.923, 9.616, -3.4], [-5.77, 7.693, -2.04], [1.923, 3.846, -2.04], [-1.923, 3.846, -2.04], [-1.923, 7.693, -2.04], [-1.923, 11.539, -2.04], [5.77, 7.693, -2.04], [1.923, 7.693, -2.04], [1.923, 11.539, -2.04], [3.846, 11.539, -0.68], [-3.846, 7.693, -0.68], [0.0, 0.0, -0.68], [0.0, 3.846, -0.68], [0.0, 7.693, -0.68], [0.0, 11.539, -0.68], [3.846, 3.846, -0.68], [3.846, 7.693, -0.68], [-3.846, 5.77, 0.68], [-3.846, 9.616, 0.68], [0.0, 1.923, 0.68], [0.0, 5.77, 0.68], [0.0, 9.616, 0.68], [0.0, 13.462, 0.68], [3.846, 5.77, 0.68], [3.846, 9.616, 0.68], [-1.923, 1.923, 2.04], [-1.923, 5.77, 2.04], [1.923, 13.462, 2.04], [-5.77, 9.616, 2.04], [1.923, 5.77, 2.04], [1.923, 9.616, 2.04], [-1.923, 9.616, 2.04], [5.77, 5.77, 2.04], [-1.923, 3.846, 3.4], [-1.923, 7.693, 3.4], [-5.77, 7.693, 3.4], [1.923, 3.846, 3.4], [1.923, 7.693, 3.4], [1.923, 11.539, 3.4], [-1.923, 11.539, 3.4], [5.77, 7.693, 3.4], [0.0, 0.0, 4.76], [0.0, 3.846, 4.76], [-3.846, 3.846, 4.76], [-3.846, 7.693, 4.76], [3.846, 3.846, 4.76], [3.846, 7.693, 4.76], [0.0, 7.693, 4.76], [0.0, 11.539, 4.76], [0.051, 1.922, 6.082], [0.013, 5.77, 6.157], [-3.848, 5.768, 6.135], [-3.848, 9.628, 6.108], [3.844, 5.767, 6.169], [3.845, 9.609, 6.083], [-0.055, 9.615, 6.083], [-0.017, 13.462, 6.158], [1.877, 9.567, 7.36], [5.812, 9.566, 7.36], [1.949, 1.971, 7.473], [-1.953, 9.662, 7.476], [-1.929, 5.738, 7.5], [1.924, 13.429, 7.501], [1.925, 5.779, 7.56], [-1.93, 13.47, 7.562], [-1.8, 3.703, 8.755], [-1.958, 7.74, 8.809], [-5.735, 7.739, 8.804], [1.796, 11.394, 8.759], [1.894, 7.778, 8.857], [5.796, 7.775, 8.859], [1.936, 3.848, 8.942], [-1.938, 11.539, 8.945], [3.845, 10.902, 9.994], [-3.85, 7.674, 10.244], [0.08, 0.236, 10.233], [-0.081, 7.933, 10.24], [3.843, 8.403, 10.134], [0.004, 3.8, 10.39], [-0.009, 11.492, 10.396], [3.841, 4.09, 10.442], [-2.023, 5.516, 10.668], [2.022, 13.205, 10.667], [5.954, 6.015, 11.036], [1.726, 6.019, 11.037], [-2.123, 9.74, 11.235], [-5.586, 9.743, 11.231], [1.068, 9.704, 12.347], [-1.082, 2.015, 12.343], [-6.852, 7.272, 12.705], [-0.857, 7.27, 12.712], [3.85, 11.539, 12.624], [-3.852, 7.122, 12.895], [3.835, 7.686, 12.729], [-0.989, 11.784, 13.299], [0.966, 4.1, 13.301], [3.838, 4.338, 13.381], [-1.934, 9.115, 14.597], [-5.766, 9.13, 14.587], [6.225, 7.016, 14.427], [1.438, 7.021, 14.446], [-1.834, 4.904, 14.47], [1.822, 12.575, 14.444], [3.839, 9.625, 15.26], [-0.91, 2.108, 15.61], [0.899, 9.804, 15.618], [3.838, 6.169, 16.012], [1.303, 4.403, 16.195], [-1.321, 12.101, 16.198], [-3.851, 10.335, 16.383], [-0.816, 6.666, 16.586], [0.794, 14.375, 16.505], [-3.851, 6.877, 16.69], [-1.99, 3.669, 17.791], [2.02, 11.367, 17.79], [-1.25, 9.451, 17.845], [1.231, 1.764, 17.839], [5.695, 7.546, 17.837], [1.982, 7.542, 17.834], [3.833, 4.38, 18.865], [-0.868, 12.242, 19.078], [0.829, 4.554, 19.064], [-3.869, 8.593, 19.341], [-6.386, 6.773, 19.352], [-1.275, 6.84, 19.531], [-3.808, 5.031, 19.617], [-0.864, 1.372, 20.06], [0.872, 9.091, 20.036], [3.852, 9.239, 20.292], [5.779, 6.233, 21.244], [1.928, 6.173, 21.226], [-1.215, 4.165, 21.218], [1.302, 11.903, 21.125], [-1.978, 9.882, 21.133], [1.891, 2.297, 21.177]]}, "structure_relaxed_in_r2scan": {"lattice_angstrom": [[7.693, 7.693, 0.0], [-7.693, 7.693, 0.0], [-0.159, -0.846, 36.629]], "species": ["Sc", "Sn", "Sn", "Sn", "Sn", "Si", "Sc", "Sn", "Sc", "Sc", "Sc", "Sc", "Sc", "Sc", "Sc", "Si", "Si", "Si", "Si", "Si", "Sc", "Sc", "Si", "Si", "Si", "Si", "Si", "Si", "Si", "Si", "Si", "Si", "Si", "Si", "Si", "Si", "Si", "Si", "Si", "Si", "Si", "Si", "Si", "Si", "Si", "Si", "Si", "Si", "Si", "Si", "Si", "Si", "Si", "Si", "Si", "Si", "Si", "Si", "Si", "Si", "Si", "Si", "Si", "Si", "Si", "Si", "Si", "Si", "Si", "Si", "Si", "Si", "Si", "Si", "Si", "Si", "Si", "Si", "Si", "Si", "Si", "Si", "Si", "Si", "Si", "Si", "Si", "Si", "Si", "Si", "Si", "Si", "Si", "Si", "Si", "Si", "Si", "Si", "Si", "Si", "Si", "Si", "Si", "Si", "Si", "Si", "Si", "Si", "Si", "Si", "Si", "Si", "Si", "Si", "Si", "Si", "Si", "Si", "Si", "Si", "Si", "Si", "Si", "Si", "Si", "Si", "Si", "Si", "Si", "Si", "Si", "Si", "Si", "Si", "Si", "Si", "Si", "Si", "Si", "Si", "Si", "Si", "Si", "Si", "Si", "Si", "Si", "Si", "Si", "Si", "Sc", "Sc", "Sc", "Sc", "Sc", "Sc", "Sc", "Sc", "Sn", "Sn", "Sn", "Sc", "Sn", "Sn", "Sn", "Sc", "Sc", "Sc", "Sc", "Sc", "Sc", "Sc", "Sc", "Sn", "Sn", "Sn", "Sc", "Sc", "Sn", "Sn", "Sn", "Sc", "Sc", "Sc", "Sc", "Sc", "Sc", "Sc", "Sc", "Sn", "Sn", "Sn", "Sc", "Sc", "Sn", "Sn", "Sn", "Sc", "Sc", "Sc", "Sc", "Sc", "Sc", "Sc"], "cartesian_positions_angstrom": [[-3.602, 7.659, -14.488], [-6.583, 7.942, -14.453], [-0.564, 7.903, -14.166], [-3.648, 4.441, -14.049], [3.975, 8.403, -13.68], [0.95, 4.724, -13.454], [1.488, 10.294, -13.483], [-0.817, 12.469, -13.477], [3.791, 5.086, -13.288], [-0.981, 2.528, -13.276], [-5.445, 9.485, -12.298], [-5.637, 5.753, -12.218], [-1.557, 5.754, -12.131], [-1.785, 9.78, -12.112], [1.706, 7.339, -11.967], [-7.528, 7.73, -11.828], [-3.57, 7.603, -11.681], [-3.416, 3.767, -11.473], [0.302, 11.493, -11.298], [-3.826, 11.302, -11.186], [5.369, 7.597, -11.159], [1.245, 4.285, -10.782], [-0.035, 1.906, -10.42], [3.726, 9.53, -10.29], [3.636, 5.748, -10.341], [0.151, 9.103, -10.268], [-0.029, 13.554, -10.242], [-3.768, 5.758, -10.153], [0.0, 6.545, -9.953], [-3.779, 9.299, -9.991], [5.743, 9.587, -8.939], [1.854, 1.866, -8.879], [5.666, 5.761, -8.917], [-5.807, 5.836, -8.855], [-1.767, 9.5, -8.845], [1.923, 9.654, -8.82], [-1.889, 5.811, -8.775], [1.91, 5.891, -8.696], [-1.898, 11.504, -7.573], [-1.896, 3.807, -7.538], [1.912, 3.833, -7.507], [5.774, 7.685, -7.524], [1.899, 11.589, -7.502], [-5.787, 7.706, -7.446], [-1.923, 7.681, -7.385], [1.972, 7.792, -7.386], [-0.021, -0.011, -6.12], [-0.0, 3.831, -6.132], [3.852, 11.541, -6.158], [-3.867, 7.709, -6.089], [-3.822, 11.528, -6.167], [3.901, 7.7, -6.093], [0.021, 7.692, -6.083], [-0.013, 11.555, -6.136], [0.0, 1.923, -4.76], [0.0, 5.77, -4.76], [-3.846, 5.77, -4.76], [-3.846, 9.616, -4.76], [3.846, 5.77, -4.76], [3.846, 9.616, -4.76], [0.0, 9.616, -4.76], [0.0, 13.462, -4.76], [-5.77, 5.77, -3.4], [1.923, 1.923, -3.4], [-1.923, 1.923, -3.4], [-1.923, 5.77, -3.4], [-1.923, 9.616, -3.4], [5.77, 5.77, -3.4], [1.923, 5.77, -3.4], [1.923, 9.616, -3.4], [-5.77, 7.693, -2.04], [1.923, 3.846, -2.04], [-1.923, 3.846, -2.04], [-1.923, 7.693, -2.04], [-1.923, 11.539, -2.04], [5.77, 7.693, -2.04], [1.923, 7.693, -2.04], [1.923, 11.539, -2.04], [3.846, 11.539, -0.68], [-3.846, 7.693, -0.68], [0.0, 0.0, -0.68], [0.0, 3.846, -0.68], [0.0, 7.693, -0.68], [0.0, 11.539, -0.68], [3.846, 3.846, -0.68], [3.846, 7.693, -0.68], [-3.846, 5.77, 0.68], [-3.846, 9.616, 0.68], [0.0, 1.923, 0.68], [0.0, 5.77, 0.68], [0.0, 9.616, 0.68], [0.0, 13.462, 0.68], [3.846, 5.77, 0.68], [3.846, 9.616, 0.68], [-1.923, 1.923, 2.04], [-1.923, 5.77, 2.04], [1.923, 13.462, 2.04], [-5.77, 9.616, 2.04], [1.923, 5.77, 2.04], [1.923, 9.616, 2.04], [-1.923, 9.616, 2.04], [5.77, 5.77, 2.04], [-1.923, 3.846, 3.4], [-1.923, 7.693, 3.4], [-5.77, 7.693, 3.4], [1.923, 3.846, 3.4], [1.923, 7.693, 3.4], [1.923, 11.539, 3.4], [-1.923, 11.539, 3.4], [5.77, 7.693, 3.4], [0.0, 0.0, 4.76], [0.0, 3.846, 4.76], [-3.846, 3.846, 4.76], [-3.846, 7.693, 4.76], [3.846, 3.846, 4.76], [3.846, 7.693, 4.76], [0.0, 7.693, 4.76], [0.0, 11.539, 4.76], [0.058, 1.925, 6.09], [0.012, 5.766, 6.154], [-3.848, 5.768, 6.142], [-3.847, 9.628, 6.108], [3.846, 5.766, 6.164], [3.845, 9.604, 6.089], [-0.062, 9.618, 6.09], [-0.014, 13.459, 6.154], [1.878, 9.56, 7.364], [5.812, 9.559, 7.365], [1.956, 1.97, 7.488], [-1.958, 9.663, 7.49], [-1.923, 5.718, 7.494], [1.921, 13.409, 7.493], [1.926, 5.769, 7.552], [-1.929, 13.461, 7.554], [-1.807, 3.69, 8.76], [-1.942, 7.727, 8.798], [-5.751, 7.726, 8.794], [1.801, 11.382, 8.762], [1.892, 7.765, 8.848], [5.794, 7.764, 8.85], [1.942, 3.858, 8.961], [-1.946, 11.55, 8.964], [3.844, 10.879, 10.029], [-3.849, 7.671, 10.241], [0.073, 0.232, 10.228], [-0.075, 7.926, 10.235], [3.843, 8.39, 10.129], [0.001, 3.784, 10.387], [-0.007, 11.477, 10.394], [3.843, 4.09, 10.467], [-2.001, 5.552, 10.633], [1.998, 13.246, 10.627], [5.93, 6.004, 11.04], [1.754, 6.006, 11.037], [-2.123, 9.716, 11.211], [-5.579, 9.717, 11.208], [1.08, 9.7, 12.302], [-1.093, 2.008, 12.297], [-6.854, 7.291, 12.683], [-0.853, 7.289, 12.693], [3.846, 11.585, 12.599], [-3.851, 7.109, 12.866], [3.834, 7.665, 12.717], [-0.971, 11.764, 13.273], [0.953, 4.079, 13.268], [3.838, 4.329, 13.393], [-1.95, 9.103, 14.597], [-5.749, 9.112, 14.583], [6.209, 7.017, 14.411], [1.456, 7.024, 14.434], [-1.79, 4.96, 14.443], [1.78, 12.638, 14.426], [3.841, 9.63, 15.21], [-0.902, 2.117, 15.576], [0.893, 9.819, 15.582], [3.84, 6.162, 16.019], [1.328, 4.417, 16.172], [-1.338, 12.118, 16.185], [-3.851, 10.32, 16.383], [-0.802, 6.687, 16.578], [0.77, 14.413, 16.496], [-3.843, 6.938, 16.66], [-1.976, 3.667, 17.784], [2.003, 11.348, 17.796], [-1.224, 9.454, 17.821], [1.21, 1.774, 17.833], [5.697, 7.555, 17.83], [1.985, 7.556, 17.824], [3.839, 4.379, 18.867], [-0.859, 12.243, 19.07], [0.83, 4.571, 19.042], [-3.873, 8.624, 19.318], [-6.384, 6.77, 19.333], [-1.295, 6.851, 19.528], [-3.808, 5.037, 19.598], [-0.866, 1.364, 20.079], [0.862, 9.098, 20.033], [3.848, 9.233, 20.297], [5.762, 6.219, 21.239], [1.94, 6.18, 21.196], [-1.188, 4.188, 21.212], [1.302, 11.918, 21.138], [-1.99, 9.888, 21.123], [1.877, 2.32, 21.167]]}}], "notes_on_the_results": {"notes": ["at electron barriers under 0.11 eV the Fermi level is inside r²SCAN's own conduction band, whose electrons may hold the barrier up", "in its cell the two crystals have mixed, so the interface isn't abrupt: the barrier there is that of the mixed layer found, and not of the contact's own crystal and face, and the interface energy includes the heat of that reaction, as far as this thin cell and short search let it go", "the search could add or remove atoms at the chemical potentials given, as if from a reservoir, and the interface energy includes what that gained; had the two crystals been their only source, with pure elements left over, the same cells would give 0.76 J/m², or less if those elements reacted in turn"]}, "run_times": ["structure search with the learned potential PET-MAD (204 atoms): 659 s on 16 vCPUs (AMD EPYC).", "r²SCAN relaxation in our DFT code (204 atoms): 158 s on 16 vCPUs (AMD EPYC).", "r²SCAN single point in our DFT code (204 atoms): 700 s on 60 vCPUs (AMD EPYC)."]}